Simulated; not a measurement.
{"formula": "TiV2Ga2", "space_group": "P4/mbm", "property": "Bader charges", "method": {"name": "r²SCAN, with Bader's analysis of the density", "program": "our DFT code", "known_error": "In our tests on over 100 crystals, our DFT code's and VASP's mean charges of an element differed by 0.01 e in the median, and by about 0.3 e at most, in perchlorates, where our DFT code's match a calculation with all the electrons."}, "notes": ["A Bader charge is not an oxidation state: in a salt it's usually smaller, and in an alloy it also counts how the atoms share the space.", "Our own script averages the atoms' charges, and gives any maximum of the density on a bond between two like atoms of a non-metal or metalloid to those atoms.", "Electrons between the atoms, as in an electride, count as an atom's unless the density has a maximum there.", "The remaining notes are on the crystal's structure and ground state.", "r²SCAN can give a metal moments that are too large, or that the real one lacks, and can choose the wrong order."], "caution": "The crystal's structure or ground state is in some doubt; see the notes after the results.", "structure": {"cell": {"a": 6.797, "c": 3.268}, "sites": [["Ti", "2a", 0, 0, 0], ["V", "4h", 0.1733, 0.6733, 0.5], ["Ga", "4g", 0.372, 0.872, 0]], "relaxed_in": "r²SCAN", "starting_structure": "a calculated one from the Alexandria database"}, "values": {"mean_charges_e": {"Ti": 1.06, "V": 0.62, "Ga": -1.15}, "mean_basin_volumes_Å3": {"Ti": 12.6, "V": 13.1, "Ga": 18.4}}, "ground_state": {"method": "r²SCAN", "program": "our DFT code", "energy_above_hull_meV_per_atom": 99, "magnetic_order": "antiferromagnetic"}, "notes_on_the_results": {"notes": ["The remaining notes are on the crystal's structure and ground state.", "In its magnetic order, a distortion shifts atoms by up to 0.02 Å, which is averaged out in the structure that is given."]}, "run_times": {"this_property": ["Our DFT code, r²SCAN single point with Bader charges (20 atoms, 288 k-points, spin-polarised): 75 s on 16 vCPUs (Intel Xeon)."]}}